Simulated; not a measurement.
{"formula": "Ag2Ni2SbO6", "space_group": "C2/m", "property": "orbital make-up of the electronic states", "method": {"name": "r²SCAN+U (U = 2.4 eV on Ni), with Löwdin's projections of the states", "program": "our DFT code", "known_error": "In our tests on eleven compounds of Cr to Ni, VASP's U, which acts on other orbitals than our DFT code's, gave the d states 1 to 9 points more of the valence edge, in one made the lowest empty state another band's, and moved the d states' centre up by up to 0.4 eV and the anion's p down by up to 0.6 in the five where those were compared, while another choice of orbitals often changes a share by 10 to 60% of itself."}, "notes": ["Our DFT code projects the states on free atoms' orbitals, made orthogonal by Löwdin's method, and our own script averages over energy, so counts and shares are approximate.", "A shell's centre is the mean energy of the middle 80% of its filled states, over all its element's atoms, and its marks are the means around their 10% and 90% points. Its count includes its share of the bonds, so a formally empty shell has one too.", "What a shell has below the lowest energy that is counted, as in the 2s bands of N, O and F, is left out, so its count can be short.", "Energies are from the Fermi level, and states are counted down to −12 eV, or −17 for Sb 5s. A shell may have gaps between its marks, so its centre is a mean and needn't be a level. Weight in a distant band can pull a mark far out, and the centre too.", "The U lowers the filled states of the shell that it acts on and raises the empty ones, so these figures depend on its size.", "Densities of states are of both spins, and are converged to about 5%, except beside narrow peaks and in dips. Those at the Fermi level are averaged over about 0.1 eV, so beside a steep edge they take in its tail.", "The rest of the states lies in shells that aren't named, such as most elements' outer s, or in no orbital, as between the atoms. Most metals' empty p shells aren't projected on, so their neighbours' counts and shares take in part of that weight.", "These states are calculated without spin–orbit coupling, which would split Sb 5p.", "The remaining notes are on the crystal's structure and ground state.", "r²SCAN+U can choose the wrong magnetic order, or give one to a crystal that really has none."], "caution": "The crystal's structure or ground state is in some doubt; see the notes after the results.", "structure": {"cell": {"a": 5.249, "b": 9.02, "c": 6.476, "beta": 106.15}, "sites": [["Ag", "4g", 0, 0.1641, 0], ["Ni", "4h", 0, 0.3365, 0.5], ["Sb", "2c", 0, 0, 0.5], ["O", "4i", 0.379, 0, 0.6597], ["O", "8j", 0.0992, 0.1668, 0.3316]], "relaxed_in": "r²SCAN+U (U = 2.4 eV on Ni)", "starting_structure": "a calculated one from the Alexandria database"}, "values": {"filled_shells": {"Ag 4d": {"electrons_per_atom": 9.7, "centre_eV": -2.98, "lower_mark_eV": -4.6, "upper_mark_eV": -1.5}, "Ni 3d": {"electrons_per_atom": 8.2, "centre_eV": -3.04, "lower_mark_eV": -5.6, "upper_mark_eV": -1.3}, "Sb 5s": {"electrons_per_atom": 0.7, "centre_eV": -8.54, "lower_mark_eV": -8.9, "upper_mark_eV": -4.7}, "Sb 5p": {"electrons_per_atom": 1.0, "centre_eV": -5.44, "lower_mark_eV": -6.7, "upper_mark_eV": -2.2}, "O 2p": {"electrons_per_atom": 5.1, "centre_eV": -3.58, "lower_mark_eV": -6.4, "upper_mark_eV": -1.1}}, "states_at_the_fermi_level_per_eV_per_atom": 0.31, "mean_states_per_eV_per_atom_in_ranges_from_the_fermi_level": {"−1.5 to 0 eV": 0.57, "−0.3 to 0 eV": 0.41, "0 to 0.3 eV": 0.28, "0 to 1.5 eV": 0.06}, "shares_at_the_fermi_level_percent": {"O 2p": 60, "Ni 3d": 21, "Ag 4d": 14, "the rest": 5}, "states_at_the_fermi_level_per_eV_per_atom_of_its_element": {"Ag 4d": 0.23, "Ni 3d": 0.36, "Sb 5s": 0.001, "Sb 5p": 0.013, "O 2p": 0.33}}, "ground_state": {"method": "r²SCAN+U", "program": "our DFT code", "energy_above_hull_meV_per_atom": 57, "magnetic_order": "antiferromagnetic"}, "notes_on_the_results": {"notes": ["Within 1.5 eV of the Fermi level the density of states, per eV and atom and averaged over about 0.1 eV, is highest (1.26) at −1.35 eV. Within 1.5 eV of the Fermi level it is lowest (0.000) at +1.10 eV.", "The remaining notes are on the crystal's structure and ground state.", "The electrons with a U may settle in several states, and this is the lowest that a search found in this cell.", "The crystal comes out as a metal with its U, which suits insulators: a U favours moments, and an order of charges or orbitals that would open a gap can be missed."]}, "run_times": {"this_property": ["Our DFT code, r²SCAN+U single point with density of states (22 atoms, 168 k-points, 1,144-point k-mesh for the density of states, spin-polarised): 2.4 min on 16 vCPUs (AMD EPYC)."]}}